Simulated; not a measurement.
{"formula": "Mo3Al", "space_group": "Pm-3n", "property": "relaxed structure and ground state", "method": {"name": "PBEsol", "program": "VASP 6.6.1", "in_general": "The crystal is relaxed with density functional theory in VASP, a plane-wave PAW code, using PBEsol, a GGA functional, with spin. DFT starts from a learned potential's guess (PET-MAD or PET-OMat) where that lies near the starting structure, and from the starting structure too where the guess goes far. A few collinear magnetic orders are tried wherever a moment survives, and the relaxation keeps the starting symmetry unless such an order lowers it. All this is at 0 K, for perfectly ordered crystals, without zero-point energy, spin–orbit coupling, a Hubbard U or long-range dispersion forces. VASP gives the energies, forces and stresses, and our own optimiser moves the atoms and the cell, with the stress corrected for the finite cutoff."}, "values": {"volume_Å3_per_atom": 14.9, "density_g_per_cm3": 8.77, "formation_energy_eV_per_atom": -0.239, "band_gap_eV": 0.0, "magnetic_order": "none"}, "structure": {"cell": {"a": 4.922}, "sites": [["Mo", "6c", 0.25, 0, 0.5], ["Al", "2a", 0, 0, 0]], "relaxed_in": "PBEsol", "starting_structure": "a calculated one from the Materials Project", "before_relaxation": {"space_group": "Pm-3n", "cell": {"a": 4.951}, "sites": [["Mo", "6c", 0.25, 0, 0.5], ["Al", "2a", 0, 0, 0]]}}, "notes_on_the_results": {"notes": ["Relaxed Mo₃Al: space group Pm-3n, 8 atoms in the primitive cell, 14.90 Å³ per atom, 8.77 g/cm³", "Neighbours: Mo has 10 Mo (2 at 2.46 and 8 at 3.01 Å) and 4 Al at 2.75 Å. Al has 12 Mo at 2.75 Å [icosahedron].", "Formation energy: −0.239 eV per atom, from bcc Mo (space group Im-3m) and fcc Al (space group Fm-3m).", "Magnetism: no moments. No lower state came from starting with parallel spins.", "Band gap (PBEsol): none, so it is a metal. The density of states at the Fermi level, averaged over about 0.1 eV, is 0.42 per eV per atom."]}, "run_times": {"this_calculation": ["VASP, PBEsol single point, 4 runs (8 atoms): from 14 s (256 k-points, light settings) to 37 s (256 k-points, spin-polarised, light settings) on 16 vCPUs, summing to 1.8 min.", "The learned potential PET-OMat, finite-difference Hessian to precondition DFT's relaxation (8 atoms): 8 s on 4 vCPUs (Intel Xeon).", "VASP, PBEsol relaxation (8 atoms, 256 k-points, 3 steps): 68 s on 16 vCPUs (Intel Xeon).", "VASP, PBEsol single point with band energies (8 atoms, 500 k-points, bands at 72 k-points): 46 s on 16 vCPUs (Intel Xeon).", "Together these used 59 vCPU-minutes."]}}